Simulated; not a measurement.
{"material": "ZrO2 with Co on 6.25% of the cation sites and compensating vacancies on 3.12% of the O sites, stress-free", "wanted": "its permittivity, stiffness and piezoelectric constants", "series": ["ZrO2 with 2 X on cation sites and 2 anion vacancies, in a cell of 32 formula units, stress-free: the element X changes", "Fluorite oxides with 2 Co on cation sites and 2 anion vacancies, in a cell of 32 formula units, stress-free: the host changes", "ZrO2 with n Co on cation sites and n anion vacancies, in a cell of 32 formula units, stress-free: the number n changes"], "method": "Plane-wave PAW DFT in our DFT code, at 0 K, in a neutral periodic cell of 32 formula units, Zr30Co2O62, with a smooth cutoff centred at 570 eV (510 in HSE06). Structures were searched with the learned potential PET-MAD, and relaxed on the forces of r²SCAN+rVV10. The cations are in one fixed quasi-random arrangement. Vacancies and guest anions are on the lowest sites that a search of each stress-free phase found. The search for the tetragonal phase leans against forms in which Hf and Zr lose their eighth bond, so such a form can lie lower. The cell's edges are relaxed and its angles held, but for the monoclinic one. The moments of Co start high and parallel, and there is no Hubbard U. Values in r²SCAN, PBEsol, LDA and HSE06 are each relaxed again in that functional, on its own lattice. Gaps are between the last filled and the first empty level on four k-points that include Γ, after a search for lower electronic states. Optical permittivities and Born charges are by perturbation theory, on k-points that our DFT code refines. The ions' harmonic response, the stiffness and the Berry phases are by finite differences on the k-point (¼, ¼, ¼), and in HSE06 on those four points.", "definitions": "Permittivities are relative and at fixed strain, stiffnesses are at fixed field, and piezoelectric constants are the proper ones. All are those of one domain, with no part from moving walls, hopping defects or a change of phase. Axes 1, 2 and 3 are x, y and z, which lie along or near each cell's a, b and c. In the polar phase a is the long axis, and c points along the polarisation as counted from the fluorite structure. The tetragonal phase has a cell like the fluorite's, and its fourfold axis is that of its largest shift, which is usually a. d33f is along c, with the plane across it clamped. A mean is a third of the trace. The effective polar frequency is that at which one vibration with all the Born charges' strength would give the ions' part of the permittivity. The shifts are means along axis 3, for a field or a strain along it, and linearity is tested only there. Coordinations are Hoppe's effective ones.", "known_errors": ["Mean errors of r²SCAN+rVV10 against measurements at room temperature, with marks that were set beforehand: monoclinic and polar fluorites' static permittivity, 17% on 4 values (mark 25%); bulk yttria-stabilised zirconia's static permittivity, 21% on 4 values (mark 20%) and 44% on 1 change with doping, which misses; doped tetragonal and cubic films' static permittivity, 41% on 6 values (mark 25%), which misses; yttria-stabilised zirconia's optical permittivity, 9% on 1 value (mark 10%).", "For HfO2 and its alloys alone, the sizes were off by these amounts: static permittivity −31 to +145% (8 values).", "For ZrO2 and its alloys alone, the sizes were off by these amounts: static permittivity −11 to +27% (6 values); optical permittivity +9% (1 value).", "Laboratories differ by up to about half on these permittivities. Stiffnesses, piezoelectric constants, strained films and uncompensated vacancies weren't checked against measurements.", "Against denser k-meshes, in one or two doped cells, the semilocal permittivities, stiffnesses and e33 moved by 0.2% at most, and the shears' e by under 2%, but the one k-point splits tetragonal HfO2's two equal principal values by up to 6%.", "In 16 polar cells VASP, along our DFT code's patterns of shifts, differed on average by 2.9% in the ions' part of ε33, 3.7% in e33 and 0.6% in C33.", "In 3 doped hafnias, the standard deviation between two or three quasi-random arrangements was 0 to 2% in the monoclinic phase's mean static permittivity, 1 to 5% in the polar one's, 18 to 39% in the tetragonal one's and 7 to 43% in e33.", "In 5 doped zirconias, the standard deviation between two or three quasi-random arrangements was 0 to 1% in the monoclinic phase's mean static permittivity, 1 to 10% in the polar one's, 2 to 7% in the tetragonal one's and 3 to 32% in e33."], "doubts": ["Some of these results are doubtful; see the notes after them."], "phases": {"polar orthorhombic (Pca2₁)": {"mean_static_permittivity": {"r²SCAN+rVV10": 24.9, "r²SCAN": 25.6, "PBEsol": 26.3, "HSE06": 24.5}, "static_permittivity_11_22_33": {"r²SCAN+rVV10": [21.1, 25.6, 27.9], "r²SCAN": [21.5, 26.7, 28.5], "PBEsol": [22.3, 27.7, 28.8], "HSE06": [20.6, 25.5, 27.3]}, "mean_optical_permittivity": {"r²SCAN+rVV10": 5.01, "r²SCAN": 4.99, "PBEsol": 5.54, "HSE06": 4.6}, "e33_C_per_m2": {"r²SCAN+rVV10": -1.31, "r²SCAN": -1.14, "PBEsol": -1.3, "HSE06": -1.05}, "e31_C_per_m2": {"r²SCAN+rVV10": -1.38, "r²SCAN": -1.67, "PBEsol": -1.42, "HSE06": -1.73}, "e32_C_per_m2": {"r²SCAN+rVV10": -1.83, "r²SCAN": -1.81, "PBEsol": -1.77, "HSE06": -1.71}, "e15_C_per_m2": {"r²SCAN+rVV10": -0.2, "r²SCAN": -0.25, "PBEsol": -0.21, "HSE06": -0.27}, "e24_C_per_m2": {"r²SCAN+rVV10": 0.63, "r²SCAN": 0.61, "PBEsol": 0.65, "HSE06": 0.53}, "d33_pm_per_V": {"r²SCAN+rVV10": -1.7, "r²SCAN": -0.9, "PBEsol": -1.7, "HSE06": -0.7}, "d31_pm_per_V": {"r²SCAN+rVV10": -2.1, "r²SCAN": -3.8, "PBEsol": -2.5, "HSE06": -4.3}, "d32_pm_per_V": {"r²SCAN+rVV10": -3.8, "r²SCAN": -3.6, "PBEsol": -3.7, "HSE06": -3.1}, "d15_pm_per_V": {"r²SCAN+rVV10": -2.9, "r²SCAN": -3.9, "PBEsol": -3.2, "HSE06": -4.3}, "d24_pm_per_V": {"r²SCAN+rVV10": 8.5, "r²SCAN": 8.4, "PBEsol": 9.5, "HSE06": 6.9}, "d33f_pm_per_V": {"r²SCAN+rVV10": -3.59, "r²SCAN": -3.12, "PBEsol": -3.72, "HSE06": -2.77}, "C11_C22_C33_GPa": {"r²SCAN+rVV10": [332, 357, 366], "r²SCAN": [310, 355, 367], "PBEsol": [313, 341, 350], "HSE06": [307, 369, 380]}, "C23_C13_C12_GPa": {"r²SCAN+rVV10": [123, 105, 130], "r²SCAN": [121, 96, 118], "PBEsol": [119, 103, 124], "HSE06": [124, 93, 116]}, "C44_C55_C66_GPa": {"r²SCAN+rVV10": [74, 70, 104], "r²SCAN": [73, 65, 99], "PBEsol": [69, 65, 98], "HSE06": [76, 63, 100]}, "Hill_bulk_and_shear_moduli_GPa": {"r²SCAN+rVV10": [196, 94], "r²SCAN": [188, 91], "PBEsol": [188, 88], "HSE06": [190, 93]}, "gap_eV": {"r²SCAN+rVV10": 2.04, "r²SCAN": 2.09, "PBEsol": 0.64, "LDA": 0.25, "HSE06": 4.32}, "lattice_constants_A": {"r²SCAN+rVV10": [5.251, 5.055, 5.103], "r²SCAN": [5.269, 5.067, 5.117], "PBEsol": [5.24, 5.045, 5.089], "LDA": [5.193, 5.009, 5.049], "HSE06": [5.254, 5.054, 5.103]}, "no_value": {"LDA": "Its gap is under 0.3 eV, so no response was calculated."}, "what_explains_them_in_r²SCAN+rVV10": {"volume_per_cation_site_A3": 33.87, "density_g_per_cm3": 5.894, "by_element": {"Co": {"coordination": 5.4, "bond_A": 2.11, "bader_charge_e": 1.36, "mean_born_charge_e": 2.29, "shift_against_O_pm_per_MV_per_cm": 1.24, "shift_against_O_pm_per_percent_of_strain": -2.26}, "Zr": {"coordination": 6.6, "bond_A": 2.138, "bader_charge_e": 2.68, "mean_born_charge_e": 5.33, "shift_against_O_pm_per_MV_per_cm": 0.98, "shift_against_O_pm_per_percent_of_strain": -0.98}, "O": {"coordination": 3.4, "bond_A": 2.136, "bader_charge_e": -1.34, "mean_born_charge_e": -2.66}}, "largest_shear_stress_that_the_held_shape_leaves_GPa": 0.4, "anions'_mean_polar_shift_A": 0.259, "moment_muB": 6.0, "vacancies'_and_guest_anions'_sites": [{"what": "anion vacancy", "bonded_sites": ["Co", "Zr", "Zr"], "nearest_dopant_A": 2.0, "nearest_vacancy_A": 7.0}, {"what": "anion vacancy", "bonded_sites": ["Co", "Zr", "Zr"], "nearest_dopant_A": 2.0, "nearest_vacancy_A": 7.0}], "effective_polar_frequency_per_cm": 300, "ions'_part_of_the_permittivity_33": {"linear": 23.0, "between fields of ±1 MV/cm": 23.0}, "with_the_ions_clamped": {"e33_C_per_m2": 0.58, "C33_GPa": 411}, "ions'_part_of_e33_C_per_m2": {"linear": -1.9, "between strains of ±0.5%": -1.9}}}, "tetragonal (P4₂/nmc)": {"mean_static_permittivity": {"r²SCAN+rVV10": 40.3, "r²SCAN": 43.5, "PBEsol": 44.6, "LDA": 37.5, "HSE06": 41.7}, "static_permittivity's_principal_values": {"r²SCAN+rVV10": [20.5, 48.9, 51.4], "r²SCAN": [20.4, 49.8, 60.3], "PBEsol": [22.1, 52.6, 59.2], "LDA": [22.1, 43.6, 46.8], "HSE06": [20.4, 45.1, 59.5]}, "mean_optical_permittivity": {"r²SCAN+rVV10": 5.06, "r²SCAN": 5.03, "PBEsol": 5.59, "LDA": 5.64, "HSE06": 4.66}, "Hill_bulk_and_shear_moduli_GPa": {"r²SCAN+rVV10": [167, 60]}, "gap_eV": {"r²SCAN+rVV10": 2.31, "r²SCAN": 2.34, "PBEsol": 0.98, "LDA": 0.63, "HSE06": 4.68}, "lattice_constants_A": {"r²SCAN+rVV10": [5.165, 5.082, 5.077], "r²SCAN": [5.188, 5.095, 5.09], "PBEsol": [5.148, 5.07, 5.066], "LDA": [5.085, 5.029, 5.026], "HSE06": [5.168, 5.079, 5.075]}, "share_of_Hf_and_Zr_with_eight_bonds_of_those_that_vacancies_allow": {"r²SCAN+rVV10": 1.0, "r²SCAN": 0.89, "PBEsol": 0.98, "LDA": 1.0, "HSE06": 0.89}, "what_explains_them_in_r²SCAN+rVV10": {"volume_per_cation_site_A3": 33.32, "density_g_per_cm3": 5.991, "by_element": {"Co": {"coordination": 4.8, "bond_A": 2.07, "bader_charge_e": 1.38, "mean_born_charge_e": 2.32, "shift_against_O_pm_per_MV_per_cm": 1.85}, "Zr": {"coordination": 6.7, "bond_A": 2.152, "bader_charge_e": 2.69, "mean_born_charge_e": 5.38, "shift_against_O_pm_per_MV_per_cm": 1.87}, "O": {"coordination": 3.4, "bond_A": 2.149, "bader_charge_e": -1.35, "mean_born_charge_e": -2.68}}, "largest_shear_stress_that_the_held_shape_leaves_GPa": 0.6, "anions'_mean_tetragonal_shift_along_a_b_c_A": [0.23, 0.0, 0.03], "moment_muB": 6.0, "vacancies'_and_guest_anions'_sites": [{"what": "anion vacancy", "bonded_sites": ["Co", "Zr", "Zr", "Zr"], "nearest_dopant_A": 2.1, "nearest_vacancy_A": 5.7}, {"what": "anion vacancy", "bonded_sites": ["Co", "Zr", "Zr", "Zr"], "nearest_dopant_A": 2.1, "nearest_vacancy_A": 5.7}], "effective_polar_frequency_per_cm": 226, "ions'_part_of_the_permittivity_33": {"linear": 46.1, "between fields of ±1 MV/cm": 46.0}}}, "monoclinic (P2₁/c)": {"mean_static_permittivity": {"r²SCAN+rVV10": 19.2, "r²SCAN": 19.6, "PBEsol": 20.2, "LDA": 19.1, "HSE06": 18.8}, "static_permittivity's_principal_values": {"r²SCAN+rVV10": [16.0, 20.2, 21.2], "r²SCAN": [16.5, 20.6, 21.6], "PBEsol": [17.0, 21.2, 22.4], "LDA": [16.0, 20.0, 21.3], "HSE06": [16.2, 19.7, 20.6]}, "mean_optical_permittivity": {"r²SCAN+rVV10": 4.85, "r²SCAN": 4.82, "PBEsol": 5.35, "LDA": 5.42, "HSE06": 4.44}, "Hill_bulk_and_shear_moduli_GPa": {"r²SCAN+rVV10": [182, 85]}, "gap_eV": {"r²SCAN+rVV10": 2.12, "r²SCAN": 2.17, "PBEsol": 0.85, "LDA": 0.48, "HSE06": 4.48}, "lattice_constants_A": {"r²SCAN+rVV10": [5.301, 5.141, 5.201], "r²SCAN": [5.327, 5.162, 5.203], "PBEsol": [5.298, 5.138, 5.185], "LDA": [5.248, 5.096, 5.15], "HSE06": [5.316, 5.156, 5.184]}, "what_explains_them_in_r²SCAN+rVV10": {"angles_deg": [90.0, 90.0, 99.5], "volume_per_cation_site_A3": 34.95, "density_g_per_cm3": 5.711, "by_element": {"Co": {"coordination": 5.5, "bond_A": 2.113, "bader_charge_e": 1.36, "mean_born_charge_e": 2.24, "shift_against_O_pm_per_MV_per_cm": 0.69}, "Zr": {"coordination": 6.6, "bond_A": 2.134, "bader_charge_e": 2.68, "mean_born_charge_e": 5.26, "shift_against_O_pm_per_MV_per_cm": 0.57}, "O": {"coordination": 3.4, "bond_A": 2.135, "bader_charge_e": -1.34, "mean_born_charge_e": -2.62}}, "largest_shear_stress_that_the_held_shape_leaves_GPa": 0.2, "moment_muB": 6.0, "vacancies'_and_guest_anions'_sites": [{"what": "anion vacancy", "bonded_sites": ["Co", "Zr", "Zr"], "nearest_dopant_A": 2.1, "nearest_vacancy_A": 7.5}, {"what": "anion vacancy", "bonded_sites": ["Co", "Zr", "Zr"], "nearest_dopant_A": 2.1, "nearest_vacancy_A": 7.5}], "effective_polar_frequency_per_cm": 347, "ions'_part_of_the_permittivity_33": {"linear": 15.2, "between fields of ±1 MV/cm": 15.3}}}}, "changes": {"from": "ZrO2, stress-free", "the polar phase's mean static permittivity": {"r²SCAN+rVV10": -0.1, "r²SCAN": -0.2, "PBEsol": -0.1, "HSE06": -0.3, "methods_agree_on_the_sign": "too close to tell"}, "the polar phase's e33, in C/m²": {"r²SCAN+rVV10": 0.35, "r²SCAN": 0.34, "PBEsol": 0.26, "HSE06": 0.36, "methods_agree_on_the_sign": "yes"}, "the polar phase's d33 with its plane clamped, in pm/V": {"r²SCAN+rVV10": 0.84, "r²SCAN": 0.78, "PBEsol": 0.57, "HSE06": 0.79, "methods_agree_on_the_sign": "yes"}, "the tetragonal phase's mean static permittivity": {"r²SCAN+rVV10": -8.4, "r²SCAN": -13.3, "PBEsol": -6.9, "LDA": -2.7, "HSE06": -10.6, "methods_agree_on_the_sign": "yes"}, "the monoclinic phase's mean static permittivity": {"r²SCAN+rVV10": -0.6, "r²SCAN": -0.5, "PBEsol": -0.4, "LDA": -0.4, "HSE06": -0.4, "methods_agree_on_the_sign": "yes"}}, "r²SCAN+rVV10_structure_of_the_polar_phase": {"cell_A": [[10.503, 0.0, 0.0], [0.0, 10.11, 0.0], [0.0, 0.0, 10.206]], "fractional_positions": {"Co": "0.9663 0.9771 0.9796; 0.7784 0.4715 0.7385", "Zr": "0.9833 0.9907 0.5054; 0.0106 0.7545 0.7545; 0.0161 0.7599 0.2499; 0.9800 0.4894 0.9928; 0.9806 0.4942 0.5059; 0.0142 0.2559 0.7519; 0.0097 0.2664 0.2647; 0.7653 0.9878 0.7486; 0.7731 0.9964 0.2500; 0.7412 0.7659 0.0165; 0.7356 0.7574 0.4994; 0.7665 0.4942 0.2516; 0.7399 0.2561 0.0019; 0.7345 0.2594 0.5039; 0.4850 0.9907 0.9960; 0.4841 0.9953 0.4983; 0.4982 0.7638 0.7380; 0.5143 0.7608 0.2516; 0.4945 0.4929 0.0014; 0.4876 0.4897 0.5028; 0.5226 0.2622 0.7517; 0.5181 0.2584 0.2512; 0.2554 0.9928 0.7541; 0.2630 0.9902 0.2511; 0.2301 0.7598 0.0023; 0.2308 0.7586 0.5001; 0.2663 0.4936 0.7489; 0.2662 0.4919 0.2464; 0.2529 0.2639 0.9917; 0.2355 0.2585 0.4997", "O": "0.8547 0.8419 0.8686; 0.8819 0.8507 0.6235; 0.8668 0.8587 0.3747; 0.8817 0.8526 0.1270; 0.9205 0.5869 0.8225; 0.8156 0.5893 0.5661; 0.9332 0.5919 0.3228; 0.8154 0.5899 0.0708; 0.8761 0.3393 0.8786; 0.8857 0.3475 0.6215; 0.8652 0.3578 0.3767; 0.8887 0.3598 0.1285; 0.9324 0.0810 0.8054; 0.8121 0.0853 0.5682; 0.9350 0.0943 0.3277; 0.8400 0.0990 0.0767; 0.6114 0.8639 0.8745; 0.6290 0.8929 0.6253; 0.6148 0.8951 0.3748; 0.6359 0.9016 0.1252; 0.5691 0.6591 0.5749; 0.6829 0.6625 0.3180; 0.5722 0.6606 0.0709; 0.6225 0.3927 0.8775; 0.6344 0.3922 0.6262; 0.6168 0.3950 0.3759; 0.6390 0.3914 0.1269; 0.6777 0.1466 0.8310; 0.5674 0.1589 0.5739; 0.6841 0.1608 0.3209; 0.5678 0.1558 0.0731; 0.3578 0.8587 0.8720; 0.3767 0.8620 0.6217; 0.3653 0.8555 0.3740; 0.3874 0.8579 0.1216; 0.4474 0.5934 0.8221; 0.3227 0.5969 0.5771; 0.4328 0.5908 0.3205; 0.3179 0.5876 0.0690; 0.3737 0.3617 0.8716; 0.3854 0.3563 0.6244; 0.3651 0.3579 0.3731; 0.3915 0.3576 0.1227; 0.4278 0.0942 0.8245; 0.3146 0.0929 0.5737; 0.4313 0.0932 0.3232; 0.3089 0.0911 0.0714; 0.1082 0.8881 0.8789; 0.1304 0.8928 0.6277; 0.1150 0.8934 0.3785; 0.1380 0.8873 0.1312; 0.1821 0.6571 0.8222; 0.0690 0.6575 0.5751; 0.1842 0.6572 0.3233; 0.0702 0.6476 0.0766; 0.1231 0.3962 0.8755; 0.1365 0.3933 0.6263; 0.1147 0.3978 0.3760; 0.1355 0.3586 0.1235; 0.1764 0.1569 0.8345; 0.0686 0.1592 0.5703; 0.1787 0.1589 0.3170"}}, "notes_on_the_results": {"doubts": ["In LDA the monoclinic phase's gap is under 0.6 eV, where a functional's error in the gap can weigh heavily on the responses."]}, "run_times": ["one phase's search with PET-MAD, and its r²SCAN+rVV10 relaxations in our DFT code, 6 runs (94 atoms): 2,012 to 6,317 s each on 8 vCPUs (AMD EPYC).", "r²SCAN+rVV10 relaxations and responses to fields and strains, for 3 phases, in our DFT code (94 atoms): 14,308 s on 16 vCPUs (AMD EPYC).", "the phases relaxed again in r²SCAN, in our DFT code, with steps from PET-MAD (94 atoms): 574 s on 8 vCPUs (AMD EPYC).", "r²SCAN relaxations and responses to fields and strains, for 3 phases, in our DFT code (94 atoms): 7,120 s on 16 vCPUs (AMD EPYC).", "the phases relaxed again in PBEsol, in our DFT code, with steps from PET-MAD (94 atoms): 398 s on 8 vCPUs (AMD EPYC).", "PBEsol relaxations and responses to fields and strains, for 3 phases, in our DFT code (94 atoms): 2,998 s on 16 vCPUs (AMD EPYC).", "the phases relaxed again in LDA, in our DFT code, with steps from PET-MAD (94 atoms): 261 s on 8 vCPUs (AMD EPYC).", "LDA relaxations and responses to fields and strains, for 3 phases, in our DFT code (94 atoms): 981 s on 16 vCPUs (AMD EPYC).", "HSE06 relaxations and responses to fields and strains, for 3 phases, in our DFT code (94 atoms): 1,343 s on one H200."]}